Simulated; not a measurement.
{"formula": "MgCdSe2", "space_group": "P-4m2", "property": "point defect", "of": {"defect": "N on Se's site"}, "method": {"name": "HSE06 supercell at one k-point, with the atoms held where r²SCAN+rVV10 left them after a search in PBEsol, and corrected for its size", "program": "VASP 6.6.1, with our DFT code for the band gap and the permittivities, and pydefect 0.10.1 for the correction", "known_error": "Only two deep acceptors' levels were checked, which were 0.06 and 0.13 eV deeper than measured; it binds localised holes less deeply than our study in r²SCAN, by up to 2 eV in the widest gaps."}, "notes": ["Charges from +3 to −1 were calculated, in a supercell of 48 atoms whose images lie 11.3 Å apart. There, at one k-point, VASP relaxed 16 defect structures with PBEsol, and then, with r²SCAN+rVV10, the best at each charge that the defect held. A relaxation stops, often at its first step in the second functional, once it is predicted to gain under 4 meV more in the first or 8 meV in the second, and that gain is counted. One that runs out of steps may have up to 50 meV left. The size correction (after Kumagai and Oba) uses a static permittivity of 7.9 to 8.1 by axis.", "VASP then ran HSE06 on six of the defect's structures and on the perfect cell, with the atoms held. Those are the states that were stable in r²SCAN or might become so, and the hybrid hasn't tested any other charge. The valence-band top is the perfect cell's highest level, moved by r²SCAN's step from its k-point to the true top, and the gap of 2.5 eV is HSE06's by our DFT code.", "Only the nearest neighbours are listed, so longer bonds may be left out.", "The remaining notes are on the crystal's structure and ground state.", "The gap in r²SCAN+rVV10 is typically 20 to 30% too narrow, by our tests."], "structure": {"cell": {"a": 4.259, "c": 5.991}, "sites": [["Mg", "1a", 0, 0, 0], ["Cd", "1c", 0.5, 0.5, 0.5], ["Se", "2g", 0, 0.5, 0.2388]], "relaxed_in": "r²SCAN+rVV10", "starting_structure": "a calculated one, made by putting other elements into a structure from the Materials Project or the Crystallography Open Database and relaxing it with the learned potential PET-OMat"}, "values": {"host_band_gap_eV": 2.49, "stable_charges": [3, 2, 1, -1], "transition_levels": [{"charges": "+3/+2", "above_valence_band_eV": 0.02, "below_conduction_band_eV": 2.47}, {"charges": "+2/+1", "above_valence_band_eV": 0.06, "below_conduction_band_eV": 2.44}, {"charges": "+1/-1", "above_valence_band_eV": 0.53, "below_conduction_band_eV": 1.97}]}, "ground_state": {"method": "r²SCAN+rVV10", "program": "our DFT code", "energy_above_hull_meV_per_atom": 14, "magnetic_order": "none"}, "notes_on_the_results": {"notes": ["As the Fermi level rises through the gap, the defect's charge goes from +3 to +2, then +1, then −1. (+3/+2) lies 0.02 eV above the valence-band top and 2.47 eV below the conduction-band bottom. (+2/+1) lies 0.06 eV above the valence-band top and 2.44 eV below the conduction-band bottom. (+1/−1) lies 0.53 eV above the valence-band top and 1.97 eV below the conduction-band bottom. It takes more than one electron at once (negative U), and there the charge 0 lies 0.16 eV higher.", "Counting from the valence-band top, the study from r²SCAN+rVV10's energies, in the same gap, has (+2/+1) at 0.05 eV; (+1/0) unsettled at 0.08 eV; (0/−1) at 0.55 eV.", "At a charge of −1, it has 2 Mg at 2.02 Å and 2 Cd at 2.19 Å, where Se had 2 Mg at 2.57 Å and 2 Cd at 2.64 Å. At a charge of +1, it has 1 Se at 1.97 Å, 2 Mg at 2.06 Å and 1 Cd at 2.26 Å, where Se had 2 Mg at 2.57 Å and 2 Cd at 2.64 Å, and lies 1.2 Å off the site, and one Se atom has moved 1.1 Å towards the defect's site. At a charge of +2, with one unpaired electron and 78% of the atoms' spin on one Se and one N, it has 1 Se at 1.86 Å, 2 Mg at 2.10 to 2.13 Å and 1 Cd at 2.32 Å, where Se had 2 Mg at 2.57 Å and 2 Cd at 2.64 Å, and lies 1.2 Å off the site, and one Se atom has moved 1.3 Å towards the defect's site. At a charge of +3, it has 1 Se at 1.84 Å, 2 Mg at 2.05 to 2.11 Å and 1 Cd at 2.33 Å, where Se had 2 Mg at 2.57 Å and 2 Cd at 2.64 Å, and lies 1.2 Å off the site, and one Se atom has moved 1.8 Å towards the defect's site.", "The study in r²SCAN traps a hole 0.55 eV from the valence-band top, at a charge of 0. Methods can differ by half an eV or more on such a carrier, even on one structure.", "So near the valence-band top, and at so high a charge, (+3/+2) and (+2/+1) may not lie in the gap at all, given the error of the correction for the cell's size.", "The charge +2 is stable by only 0.02 eV, which is within this method's error, so it may not be stable at all. The level (+3/+2) lies so near the valence-band top that the charge +3 may not be stable. The level (+2/+1) lies so near the valence-band top that the charge +2 may not be stable. HSE06 often makes so wide a gap too narrow, by a few tenths of an eV or, in the widest, by over 2 eV, so levels may lie further from one edge or both than is given, and one just inside the true gap may be missed."]}, "run_times": {"this_property": ["Our DFT code, r²SCAN single point, 2 runs (4 atoms): 3 s (96 k-points) and 7 s (360 k-points) on 4 vCPUs (Intel Xeon).", "Our DFT code, r²SCAN single point with band energies, 3 runs (4 atoms): from 4 s (96 k-points, bands at 3 k-points) to 7 s (96 k-points, bands at 78 k-points) on 4 vCPUs (Intel Xeon), summing to 16 s.", "Our DFT code, HSE06 single point (4 atoms, 108 k-points): 14 s on 16 vCPUs (Intel Xeon).", "Our DFT code, r²SCAN DFPT Γ-point phonons, permittivity and Born charges with their ground state (4 atoms, 150 k-points, 600-point k-mesh for the field's response in a reduced basis): 3.1 min on 4 vCPUs (Intel Xeon).", "pydefect, finite-size charge corrections, 30 runs: 2 to 5 s each on 4 vCPUs, summing to 73 s.", "Its runs, timed or not, include those on the perfect crystal, and the semilocal search for the defect's structures."]}}